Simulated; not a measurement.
{"series": "Permittivity and gap: a (hkl) superlattice of perovskite BaTiO₃ and CaTiO₃, with 1 and 1 planes of cations in turn, stress-free", "what_changes": "the layers' plane", "about": "These values are gathered from the members' own records, and the series may have further members that aren't given here. A pair of members is compared in the methods that have both. The methods disagree on it if two put it in opposite orders, each by more than any stated margin, and it's otherwise too close to tell if one is within that margin. Signs are counted likewise. A percentage is null where the mean size is within the margin. Agreement between methods doesn't show that they're right.", "quantities": [{"quantity": "1000 over the static permittivity normal to the layers", "methods_and_checks": ["DFT in VASP at 0 K, in small ordered cells, from structures that the learned potential PET-MAD proposed. Each functional has its own relaxations. A ferroelectric cell's permittivity is that of one frozen domain. So a dopant or strain that makes it more polar can lower it here, and yet raise it at room temperature, by bringing the Curie point nearer. No such permittivity has a check against measurements. Of the checks against measurements that bear on such cells, r²SCAN+rVV10 passed 2 and missed 2, as the members' records say. None was of a superlattice."], "members": [{"member": "(001)", "note": "By formal charges, its ions' shifts give a polarisation in µC/cm² of 35.7 in r²SCAN+rVV10, 40.3 in PBEsol and 25.4 in the LDA. Its own record lists a doubt.", "r²SCAN+rVV10": 7.7, "PBEsol": 9.1}, {"member": "(110)", "note": "By formal charges, its ions' shifts give a polarisation in µC/cm² of 53.1 in r²SCAN+rVV10, 56.2 in PBEsol and 46.9 in the LDA. Its own record lists a doubt.", "r²SCAN+rVV10": 30.3, "PBEsol": 30.0, "LDA": 27.2}, {"member": "(111)", "note": "By formal charges, its ions' shifts give a polarisation in µC/cm² of 30.5 in r²SCAN+rVV10, 32.6 in PBEsol and 29.4 in the LDA. Its own record lists a doubt.", "r²SCAN+rVV10": 15.7, "PBEsol": 16.7, "LDA": 16.0}]}, {"quantity": "1000 over the mean static permittivity", "methods_and_checks": ["DFT in VASP at 0 K, in small ordered cells, from structures that the learned potential PET-MAD proposed. Each functional has its own relaxations. A ferroelectric cell's permittivity is that of one frozen domain. So a dopant or strain that makes it more polar can lower it here, and yet raise it at room temperature, by bringing the Curie point nearer. No such permittivity has a check against measurements. Of the checks against measurements that bear on such cells, r²SCAN+rVV10 passed 2 and missed 2, as the members' records say. None was of a superlattice."], "members": [{"member": "(001)", "note": "By formal charges, its ions' shifts give a polarisation in µC/cm² of 35.7 in r²SCAN+rVV10, 40.3 in PBEsol and 25.4 in the LDA. Its own record lists a doubt.", "r²SCAN+rVV10": 10.7, "PBEsol": 12.8}, {"member": "(110)", "note": "By formal charges, its ions' shifts give a polarisation in µC/cm² of 53.1 in r²SCAN+rVV10, 56.2 in PBEsol and 46.9 in the LDA. Its own record lists a doubt.", "r²SCAN+rVV10": 26.7, "PBEsol": 26.5, "LDA": 22.6}, {"member": "(111)", "note": "By formal charges, its ions' shifts give a polarisation in µC/cm² of 30.5 in r²SCAN+rVV10, 32.6 in PBEsol and 29.4 in the LDA. Its own record lists a doubt.", "r²SCAN+rVV10": 17.5, "PBEsol": 18.6, "LDA": 17.3}]}, {"quantity": "the permittivity between fields of ±1 MV/cm normal to the layers", "methods_and_checks": ["DFT in VASP at 0 K, in small ordered cells, from structures that the learned potential PET-MAD proposed. Each functional has its own relaxations. Of the checks against measurements that bear on such cells, r²SCAN+rVV10 passed none and missed 1, as the members' records say. None was of a superlattice."], "members": [{"member": "(001)", "note": "The field switches it in the LDA. Its own record lists a doubt.", "r²SCAN+rVV10": 115.0, "PBEsol": 101.0, "LDA": 200.0}, {"member": "(110)", "note": "Its own record lists a doubt.", "r²SCAN+rVV10": 32.8, "PBEsol": 33.2, "LDA": 36.7}, {"member": "(111)", "note": "Its own record lists a doubt.", "r²SCAN+rVV10": 65.1, "PBEsol": 60.8, "LDA": 64.0}], "agreement": {"margin": 3.0, "all methods": {"on_each_member's_sign": {"agree": 3, "disagree": 0}, "on_each_pair's_order": {"agree": 3, "disagree": 0}}, "PBEsol against r²SCAN+rVV10": {"on_each_member's_sign": {"agree": 3, "disagree": 0}, "on_each_pair's_order": {"agree": 3, "disagree": 0}, "mean_difference": -5.97, "mean_absolute_difference_as_percent_of_the_mean_size": 8.8, "mean_absolute_difference_in_changes_between_members_as_percent_of_their_mean_size": 17.5}, "LDA against r²SCAN+rVV10": {"on_each_member's_sign": {"agree": 3, "disagree": 0}, "on_each_pair's_order": {"agree": 3, "disagree": 0}, "mean_difference": 29.3, "mean_absolute_difference_as_percent_of_the_mean_size": 42.3, "mean_absolute_difference_in_changes_between_members_as_percent_of_their_mean_size": 104.7}}}, {"quantity": "the gap, in eV", "methods_and_checks": ["DFT in VASP at 0 K, in small ordered cells, from structures that the learned potential PET-MAD proposed. Each functional has its own relaxations, but for the hybrids and any G₀W₀, which are on the r²SCAN+rVV10 structures. Of the checks against measurements that bear on such cells, HSE06 passed 1 and missed none, as the members' records say. None was of a superlattice."], "members": [{"member": "(001)", "note": "Its own record lists a doubt.", "r²SCAN+rVV10": 2.4, "PBEsol": 2.02, "LDA": 2.27, "HSE06": 3.53, "dielectric-dependent hybrid": 3.54}, {"member": "(110)", "note": "Its own record lists a doubt.", "r²SCAN+rVV10": 2.48, "PBEsol": 2.09, "LDA": 2.06, "HSE06": 3.65, "dielectric-dependent hybrid": 3.77}, {"member": "(111)", "note": "Its own record lists a doubt.", "r²SCAN+rVV10": 2.99, "PBEsol": 2.65, "LDA": 2.56, "HSE06": 4.13, "dielectric-dependent hybrid": 4.14}], "agreement": {"margin": 0.02, "all methods": {"on_each_member's_sign": {"agree": 3, "disagree": 0}, "on_each_pair's_order": {"agree": 2, "disagree": 1}}, "PBEsol against r²SCAN+rVV10": {"on_each_member's_sign": {"agree": 3, "disagree": 0}, "on_each_pair's_order": {"agree": 3, "disagree": 0}, "mean_difference": -0.37, "mean_absolute_difference_as_percent_of_the_mean_size": 14.1, "mean_absolute_difference_in_changes_between_members_as_percent_of_their_mean_size": 8.5}, "LDA against r²SCAN+rVV10": {"on_each_member's_sign": {"agree": 3, "disagree": 0}, "on_each_pair's_order": {"agree": 2, "disagree": 1}, "mean_difference": -0.327, "mean_absolute_difference_as_percent_of_the_mean_size": 12.5, "mean_absolute_difference_in_changes_between_members_as_percent_of_their_mean_size": 50.8}, "HSE06 against r²SCAN+rVV10": {"on_each_member's_sign": {"agree": 3, "disagree": 0}, "on_each_pair's_order": {"agree": 3, "disagree": 0}, "mean_difference": 1.15, "mean_absolute_difference_as_percent_of_the_mean_size": 43.7, "mean_absolute_difference_in_changes_between_members_as_percent_of_their_mean_size": 6.8}, "dielectric-dependent hybrid against r²SCAN+rVV10": {"on_each_member's_sign": {"agree": 3, "disagree": 0}, "on_each_pair's_order": {"agree": 3, "disagree": 0}, "mean_difference": 1.19, "mean_absolute_difference_as_percent_of_the_mean_size": 45.5, "mean_absolute_difference_in_changes_between_members_as_percent_of_their_mean_size": 25.4}}}]}